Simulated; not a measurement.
{"series": "H₂O splitting across La–O in amorphous films", "what_changes": "the film", "about": "These values are gathered from the members' own records, and the series may have further members that aren't given here. A pair of members is compared in the methods that have both. The methods disagree on it if two put it in opposite orders, each by more than any stated margin, and it's otherwise too close to tell if one is within that margin. Signs are counted likewise. A percentage is null where the mean size is within the margin. Agreement between methods doesn't show that they're right.", "quantities": [{"quantity": "the lowest top over the free gas, in eV", "methods_and_checks": ["Plane-wave PAW DFT in VASP 6.6.1, at Γ, in periodic amorphous cells with no surface, which a learned potential quenched or annealed and DFT relaxed. The learned potential PET-MAD searched the bonds, and r²SCAN+rVV10 repeated a few. The other methods are single points at its structures. A molecule H–Y splits across a bond M–X, to give M–Y and X–H. It reacts, with no second one to help it, and energies have no zero-point term. A top is a path's highest saddle, and its barrier counts from the lowest minimum found before it, inside the film. A lowest value is among the few bonds that DFT repeated, and a typical one is a mean over about three near the potential's median. Energies over the free gas include the strain of making room in a cell of fixed volume, which a surface would spare, and which can outweigh the bonds' own energies in a dense film or for a large molecule. At a metal, Y usually ends among several cations, of which M is only one and needn't be the nearest, so a film's different bonds can give much the same products. In a silicate X may have no second Si, so that the reaction there cuts no bridge between two Si. These reactions missed our thin check against measurements: the lowest energies of reaction were about 1.1 eV (530%) too low, the measured ones lay between our lowest and typical ones, and one of three orders was wrong. In small molecules all four functionals put such tops about 0.2 eV (15%) under CCSD(T)'s, so their agreement doesn't bound the error. A typical value is also unsure by about 0.2 eV (11 to 27%), from the choice of bonds. In films with a metal, a harder search moved values by up to 0.4 eV (about half their size), and a large molecule's typical ones by far more."], "members": [{"member": "amorphous LaAlO₃", "note": "Of the 5 bonds studied, the molecule falls apart from a start with the bond already open at 1 and falls apart with no barrier once it's put there at 1. The lowest start from which it falls apart lies about 0.8 eV under the free gas, in r²SCAN+rVV10. By the potential, the molecule splits at another bond first at 5 of 24 random bonds, so it may have easier ways to react. M and X stay bonded.", "r²SCAN+rVV10": -0.88, "r²SCAN": -0.64, "rev-vdW-DF2": -0.69, "PBE0-D3(BJ)": -0.88}, {"member": "amorphous La₂Hf₂O₇", "note": "M and X stay bonded. It isn't known whether the film goes back to what it was once the gas is taken away.", "r²SCAN+rVV10": -0.97, "r²SCAN": -0.7, "rev-vdW-DF2": -0.75, "PBE0-D3(BJ)": -0.91}, {"member": "amorphous La₂O₃", "note": "Of the 4 bonds studied, the molecule splits at another bond first at 1 and falls apart with no barrier once it's put there at 1. The lowest start with no barrier lies about 1.1 eV under the free gas, in r²SCAN+rVV10. M and X stay bonded.", "r²SCAN+rVV10": -1.46, "r²SCAN": -1.21, "rev-vdW-DF2": -1.3, "PBE0-D3(BJ)": -1.41}, {"member": "amorphous La₂Si₂O₇", "note": "Of the 6 bonds studied, the molecule gives products that would hardly last at 1 and falls apart with no barrier once it's put there at 1. The lowest start with no barrier lies about 0.9 eV under the free gas, in r²SCAN+rVV10."}], "agreement": {"margin": 0.1, "all methods": {"on_each_member's_sign": {"agree": 3, "disagree": 0}, "on_each_pair's_order": {"agree": 2, "disagree": 0, "too_close_to_tell": 1}}, "r²SCAN against r²SCAN+rVV10": {"on_each_member's_sign": {"agree": 3, "disagree": 0}, "on_each_pair's_order": {"agree": 2, "disagree": 0, "too_close_to_tell": 1}, "mean_difference": 0.253, "mean_absolute_difference_as_percent_of_the_mean_size": 23.0, "mean_absolute_difference_in_changes_between_members_as_percent_of_their_mean_size": 5.2}, "rev-vdW-DF2 against r²SCAN+rVV10": {"on_each_member's_sign": {"agree": 3, "disagree": 0}, "on_each_pair's_order": {"agree": 2, "disagree": 0, "too_close_to_tell": 1}, "mean_difference": 0.19, "mean_absolute_difference_as_percent_of_the_mean_size": 17.2, "mean_absolute_difference_in_changes_between_members_as_percent_of_their_mean_size": 10.3}, "PBE0-D3(BJ) against r²SCAN+rVV10": {"on_each_member's_sign": {"agree": 3, "disagree": 0}, "on_each_pair's_order": {"agree": 2, "disagree": 0, "too_close_to_tell": 1}, "mean_difference": 0.0367, "mean_absolute_difference_as_percent_of_the_mean_size": 3.3, "mean_absolute_difference_in_changes_between_members_as_percent_of_their_mean_size": 10.3}}}, {"quantity": "the barrier at the bond with the lowest top, in eV", "methods_and_checks": ["Plane-wave PAW DFT in VASP 6.6.1, at Γ, in periodic amorphous cells with no surface, which a learned potential quenched or annealed and DFT relaxed. The learned potential PET-MAD searched the bonds, and r²SCAN+rVV10 repeated a few. The other methods are single points at its structures. A molecule H–Y splits across a bond M–X, to give M–Y and X–H. It reacts, with no second one to help it, and energies have no zero-point term. A top is a path's highest saddle, and its barrier counts from the lowest minimum found before it, inside the film. A lowest value is among the few bonds that DFT repeated, and a typical one is a mean over about three near the potential's median. Energies over the free gas include the strain of making room in a cell of fixed volume, which a surface would spare, and which can outweigh the bonds' own energies in a dense film or for a large molecule. At a metal, Y usually ends among several cations, of which M is only one and needn't be the nearest, so a film's different bonds can give much the same products. In a silicate X may have no second Si, so that the reaction there cuts no bridge between two Si. These reactions missed our thin check against measurements: the lowest energies of reaction were about 1.1 eV (530%) too low, the measured ones lay between our lowest and typical ones, and one of three orders was wrong. In small molecules all four functionals put such tops about 0.2 eV (15%) under CCSD(T)'s, so their agreement doesn't bound the error. A typical value is also unsure by about 0.2 eV (11 to 27%), from the choice of bonds. In films with a metal, a harder search moved values by up to 0.4 eV (about half their size), and a large molecule's typical ones by far more."], "members": [{"member": "amorphous LaAlO₃", "note": "Of the 5 bonds studied, the molecule falls apart from a start with the bond already open at 1 and falls apart with no barrier once it's put there at 1. By the potential, the molecule splits at another bond first at 5 of 24 random bonds, so it may have easier ways to react. M and X stay bonded.", "r²SCAN+rVV10": 0.04, "r²SCAN": 0.04, "rev-vdW-DF2": 0.03, "PBE0-D3(BJ)": 0.04}, {"member": "amorphous La₂Hf₂O₇", "note": "M and X stay bonded. It isn't known whether the film goes back to what it was once the gas is taken away.", "r²SCAN+rVV10": 0.08, "r²SCAN": 0.08, "rev-vdW-DF2": 0.07, "PBE0-D3(BJ)": 0.1}, {"member": "amorphous La₂O₃", "note": "Of the 4 bonds studied, the molecule splits at another bond first at 1 and falls apart with no barrier once it's put there at 1. M and X stay bonded.", "r²SCAN+rVV10": 0.04, "r²SCAN": 0.04, "rev-vdW-DF2": 0.04, "PBE0-D3(BJ)": 0.05}, {"member": "amorphous La₂Si₂O₇", "note": "Of the 6 bonds studied, the molecule gives products that would hardly last at 1 and falls apart with no barrier once it's put there at 1."}], "agreement": {"margin": 0.1, "all methods": {"on_each_member's_sign": {"agree": 0, "disagree": 0, "too_close_to_tell": 3}, "on_each_pair's_order": {"agree": 0, "disagree": 0, "too_close_to_tell": 3}}, "r²SCAN against r²SCAN+rVV10": {"on_each_member's_sign": {"agree": 0, "disagree": 0, "too_close_to_tell": 3}, "on_each_pair's_order": {"agree": 0, "disagree": 0, "too_close_to_tell": 3}, "mean_difference": 0.0, "mean_absolute_difference_as_percent_of_the_mean_size": null, "mean_absolute_difference_in_changes_between_members_as_percent_of_their_mean_size": null}, "rev-vdW-DF2 against r²SCAN+rVV10": {"on_each_member's_sign": {"agree": 0, "disagree": 0, "too_close_to_tell": 3}, "on_each_pair's_order": {"agree": 0, "disagree": 0, "too_close_to_tell": 3}, "mean_difference": -0.00667, "mean_absolute_difference_as_percent_of_the_mean_size": null, "mean_absolute_difference_in_changes_between_members_as_percent_of_their_mean_size": null}, "PBE0-D3(BJ) against r²SCAN+rVV10": {"on_each_member's_sign": {"agree": 0, "disagree": 0, "too_close_to_tell": 3}, "on_each_pair's_order": {"agree": 0, "disagree": 0, "too_close_to_tell": 3}, "mean_difference": 0.01, "mean_absolute_difference_as_percent_of_the_mean_size": null, "mean_absolute_difference_in_changes_between_members_as_percent_of_their_mean_size": null}}}, {"quantity": "the lowest energy of reaction, in eV", "methods_and_checks": ["Plane-wave PAW DFT in VASP 6.6.1, at Γ, in periodic amorphous cells with no surface, which a learned potential quenched or annealed and DFT relaxed. The learned potential PET-MAD searched the bonds, and r²SCAN+rVV10 repeated a few. The other methods are single points at its structures. A molecule H–Y splits across a bond M–X, to give M–Y and X–H. It reacts, with no second one to help it, and energies have no zero-point term. A top is a path's highest saddle, and its barrier counts from the lowest minimum found before it, inside the film. A lowest value is among the few bonds that DFT repeated, and a typical one is a mean over about three near the potential's median. Energies over the free gas include the strain of making room in a cell of fixed volume, which a surface would spare, and which can outweigh the bonds' own energies in a dense film or for a large molecule. At a metal, Y usually ends among several cations, of which M is only one and needn't be the nearest, so a film's different bonds can give much the same products. In a silicate X may have no second Si, so that the reaction there cuts no bridge between two Si. These reactions missed our thin check against measurements: the lowest energies of reaction were about 1.1 eV (530%) too low, the measured ones lay between our lowest and typical ones, and one of three orders was wrong. In small molecules all four functionals put such tops about 0.2 eV (15%) under CCSD(T)'s, so their agreement doesn't bound the error. A typical value is also unsure by about 0.2 eV (11 to 27%), from the choice of bonds. In films with a metal, a harder search moved values by up to 0.4 eV (about half their size), and a large molecule's typical ones by far more."], "members": [{"member": "amorphous LaAlO₃", "note": "M and X stay bonded.", "r²SCAN+rVV10": -1.8, "r²SCAN": -1.56, "rev-vdW-DF2": -1.5, "PBE0-D3(BJ)": -1.89}, {"member": "amorphous La₂Hf₂O₇", "note": "M and X stay bonded. It isn't known whether the film goes back to what it was once the gas is taken away.", "r²SCAN+rVV10": -1.83, "r²SCAN": -1.55, "rev-vdW-DF2": -1.55, "PBE0-D3(BJ)": -1.77}, {"member": "amorphous La₂O₃", "note": "M and X stay bonded.", "r²SCAN+rVV10": -2.15, "r²SCAN": -1.9, "rev-vdW-DF2": -1.89, "PBE0-D3(BJ)": -2.18}, {"member": "amorphous La₂Si₂O₇", "note": "M and X stay bonded.", "r²SCAN+rVV10": -1.95, "r²SCAN": -1.67, "rev-vdW-DF2": -1.73, "PBE0-D3(BJ)": -1.79}], "agreement": {"margin": 0.1, "all methods": {"on_each_member's_sign": {"agree": 4, "disagree": 0}, "on_each_pair's_order": {"agree": 3, "disagree": 0, "too_close_to_tell": 3}}, "r²SCAN against r²SCAN+rVV10": {"on_each_member's_sign": {"agree": 4, "disagree": 0}, "on_each_pair's_order": {"agree": 5, "disagree": 0, "too_close_to_tell": 1}, "mean_difference": 0.263, "mean_absolute_difference_as_percent_of_the_mean_size": 13.6, "mean_absolute_difference_in_changes_between_members_as_percent_of_their_mean_size": 12.8}, "rev-vdW-DF2 against r²SCAN+rVV10": {"on_each_member's_sign": {"agree": 4, "disagree": 0}, "on_each_pair's_order": {"agree": 5, "disagree": 0, "too_close_to_tell": 1}, "mean_difference": 0.265, "mean_absolute_difference_as_percent_of_the_mean_size": 13.7, "mean_absolute_difference_in_changes_between_members_as_percent_of_their_mean_size": 22.2}, "PBE0-D3(BJ) against r²SCAN+rVV10": {"on_each_member's_sign": {"agree": 4, "disagree": 0}, "on_each_pair's_order": {"agree": 3, "disagree": 0, "too_close_to_tell": 3}, "mean_difference": 0.025, "mean_absolute_difference_as_percent_of_the_mean_size": 4.4, "mean_absolute_difference_in_changes_between_members_as_percent_of_their_mean_size": 71.8}}}, {"quantity": "a typical top over the free gas, in eV", "methods_and_checks": ["Plane-wave PAW DFT in VASP 6.6.1, at Γ, in periodic amorphous cells with no surface, which a learned potential quenched or annealed and DFT relaxed. The learned potential PET-MAD searched the bonds, and r²SCAN+rVV10 repeated a few. The other methods are single points at its structures. A molecule H–Y splits across a bond M–X, to give M–Y and X–H. It reacts, with no second one to help it, and energies have no zero-point term. A top is a path's highest saddle, and its barrier counts from the lowest minimum found before it, inside the film. A lowest value is among the few bonds that DFT repeated, and a typical one is a mean over about three near the potential's median. Energies over the free gas include the strain of making room in a cell of fixed volume, which a surface would spare, and which can outweigh the bonds' own energies in a dense film or for a large molecule. At a metal, Y usually ends among several cations, of which M is only one and needn't be the nearest, so a film's different bonds can give much the same products. In a silicate X may have no second Si, so that the reaction there cuts no bridge between two Si. These reactions missed our thin check against measurements: the lowest energies of reaction were about 1.1 eV (530%) too low, the measured ones lay between our lowest and typical ones, and one of three orders was wrong. In small molecules all four functionals put such tops about 0.2 eV (15%) under CCSD(T)'s, so their agreement doesn't bound the error. A typical value is also unsure by about 0.2 eV (11 to 27%), from the choice of bonds. In films with a metal, a harder search moved values by up to 0.4 eV (about half their size), and a large molecule's typical ones by far more."], "members": [{"member": "amorphous LaAlO₃", "note": "It's over 2 bonds. The potential found a path of this reaction's own at only 9 of 24 random bonds. Of the 3 typical bonds studied, the molecule falls apart from a start with the bond already open at 1. M and X stay bonded at 2 of them. A doubt at one of them: The path's own end is only 0.15 eV under its top, so the way on to the products' lowest form may pass higher.", "r²SCAN+rVV10": 0.12, "r²SCAN": 0.39, "rev-vdW-DF2": 0.32, "PBE0-D3(BJ)": 0.2}, {"member": "amorphous La₂O₃", "note": "Of the 2 typical bonds studied, the molecule splits at another bond first at 1."}, {"member": "amorphous La₂Si₂O₇", "note": "It's over 3 bonds. The potential found a path of this reaction's own at only 14 of 24 random bonds. M and X stay bonded at 1 of them. A doubt at one of them: The path's own end is only 0.18 eV under its top, so the way on to the products' lowest form may pass higher.", "r²SCAN+rVV10": 0.22, "r²SCAN": 0.47, "rev-vdW-DF2": 0.42, "PBE0-D3(BJ)": 0.25}], "agreement": {"margin": 0.1, "all methods": {"on_each_member's_sign": {"agree": 2, "disagree": 0}, "on_each_pair's_order": {"agree": 0, "disagree": 0, "too_close_to_tell": 1}}, "r²SCAN against r²SCAN+rVV10": {"on_each_member's_sign": {"agree": 2, "disagree": 0}, "on_each_pair's_order": {"agree": 0, "disagree": 0, "too_close_to_tell": 1}, "mean_difference": 0.26, "mean_absolute_difference_as_percent_of_the_mean_size": 152.9, "mean_absolute_difference_in_changes_between_members_as_percent_of_their_mean_size": null}, "rev-vdW-DF2 against r²SCAN+rVV10": {"on_each_member's_sign": {"agree": 2, "disagree": 0}, "on_each_pair's_order": {"agree": 0, "disagree": 0, "too_close_to_tell": 1}, "mean_difference": 0.2, "mean_absolute_difference_as_percent_of_the_mean_size": 117.6, "mean_absolute_difference_in_changes_between_members_as_percent_of_their_mean_size": null}, "PBE0-D3(BJ) against r²SCAN+rVV10": {"on_each_member's_sign": {"agree": 2, "disagree": 0}, "on_each_pair's_order": {"agree": 0, "disagree": 0, "too_close_to_tell": 1}, "mean_difference": 0.055, "mean_absolute_difference_as_percent_of_the_mean_size": 32.4, "mean_absolute_difference_in_changes_between_members_as_percent_of_their_mean_size": null}}}, {"quantity": "a typical energy of reaction, in eV", "methods_and_checks": ["Plane-wave PAW DFT in VASP 6.6.1, at Γ, in periodic amorphous cells with no surface, which a learned potential quenched or annealed and DFT relaxed. The learned potential PET-MAD searched the bonds, and r²SCAN+rVV10 repeated a few. The other methods are single points at its structures. A molecule H–Y splits across a bond M–X, to give M–Y and X–H. It reacts, with no second one to help it, and energies have no zero-point term. A top is a path's highest saddle, and its barrier counts from the lowest minimum found before it, inside the film. A lowest value is among the few bonds that DFT repeated, and a typical one is a mean over about three near the potential's median. Energies over the free gas include the strain of making room in a cell of fixed volume, which a surface would spare, and which can outweigh the bonds' own energies in a dense film or for a large molecule. At a metal, Y usually ends among several cations, of which M is only one and needn't be the nearest, so a film's different bonds can give much the same products. In a silicate X may have no second Si, so that the reaction there cuts no bridge between two Si. These reactions missed our thin check against measurements: the lowest energies of reaction were about 1.1 eV (530%) too low, the measured ones lay between our lowest and typical ones, and one of three orders was wrong. In small molecules all four functionals put such tops about 0.2 eV (15%) under CCSD(T)'s, so their agreement doesn't bound the error. A typical value is also unsure by about 0.2 eV (11 to 27%), from the choice of bonds. In films with a metal, a harder search moved values by up to 0.4 eV (about half their size), and a large molecule's typical ones by far more."], "members": [{"member": "amorphous LaAlO₃", "note": "It's over 3 bonds. The potential found a path of this reaction's own at only 9 of 24 random bonds. M and X stay bonded at 2 of them. A doubt at one of them: With the gas taken from the path's start, the film relaxes to a form 0.37 eV over its first, so energies over the bare film may be too high by as much.", "r²SCAN+rVV10": -0.38, "r²SCAN": -0.12, "rev-vdW-DF2": -0.21, "PBE0-D3(BJ)": -0.3}, {"member": "amorphous La₂O₃", "note": "It's over 2 bonds. The potential found a path of this reaction's own at only 2 of 24 random bonds. M and X stay bonded at 2 of them.", "r²SCAN+rVV10": -1.4, "r²SCAN": -1.14, "rev-vdW-DF2": -1.17, "PBE0-D3(BJ)": -1.32}, {"member": "amorphous La₂Si₂O₇", "note": "It's over 3 bonds. The potential found a path of this reaction's own at only 14 of 24 random bonds. M and X stay bonded at 1 of them.", "r²SCAN+rVV10": -0.19, "r²SCAN": 0.06, "rev-vdW-DF2": 0.0, "PBE0-D3(BJ)": -0.14}], "agreement": {"margin": 0.1, "all methods": {"on_each_member's_sign": {"agree": 2, "disagree": 0, "too_close_to_tell": 1}, "on_each_pair's_order": {"agree": 3, "disagree": 0}}, "r²SCAN against r²SCAN+rVV10": {"on_each_member's_sign": {"agree": 2, "disagree": 0, "too_close_to_tell": 1}, "on_each_pair's_order": {"agree": 3, "disagree": 0}, "mean_difference": 0.257, "mean_absolute_difference_as_percent_of_the_mean_size": 39.1, "mean_absolute_difference_in_changes_between_members_as_percent_of_their_mean_size": 0.8}, "rev-vdW-DF2 against r²SCAN+rVV10": {"on_each_member's_sign": {"agree": 2, "disagree": 0, "too_close_to_tell": 1}, "on_each_pair's_order": {"agree": 3, "disagree": 0}, "mean_difference": 0.197, "mean_absolute_difference_as_percent_of_the_mean_size": 29.9, "mean_absolute_difference_in_changes_between_members_as_percent_of_their_mean_size": 5.0}, "PBE0-D3(BJ) against r²SCAN+rVV10": {"on_each_member's_sign": {"agree": 3, "disagree": 0}, "on_each_pair's_order": {"agree": 3, "disagree": 0}, "mean_difference": 0.07, "mean_absolute_difference_as_percent_of_the_mean_size": 10.7, "mean_absolute_difference_in_changes_between_members_as_percent_of_their_mean_size": 2.5}}}]}